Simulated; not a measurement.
{"material": "HfAl₃ on AlN(0001)", "family": "contacts to nitride semiconductors", "design": {"semiconductor": "AlN", "face": "(0001)", "contact": "HfAl3"}, "name": "HfAl₃ on AlN(0001)", "semiconductor": "AlN", "semiconductor_face": "(0001)", "contact": "HfAl3", "contact_structure": "D0₂₃", "contact_space_group": "I4/mmm", "spin": "none, so any magnetic order is left out", "terminating_element": null, "segregated_element": null, "method": "Periodic cells of alternating semiconductor and contact, each with two interfaces and its own orientation of the contact, which takes the strain. The learned potential PET-MAD chose each cell's endings and arrangement. Our DFT code then relaxed all but the semiconductor's middle in r²SCAN (PAW, 480 eV). A barrier joins r²SCAN's Fermi level to the bulk's HSE06 band edges through the electrostatic potential in that middle, with spin–orbit coupling in the valence edge. It is the named face's, and the interface energy is the mean of that face's and the opposite one's. The interface energy is against the bulk semiconductor and the strained contact, whose strain energy is the learned potential's, at the chemical potentials given, which are in the middle of any range that is left free, and against the pure element for any added atoms. That with no reservoir has each cell at the potentials that favour it least, of those that the two crystals allow. A relaxation has settled once its forces are under 0.12 eV/Å and the next step promises under 0.03 eV, or once they are under 0.35 eV/Å and two steps have gained under 0.03 eV.", "check_against_measurements": {"summary": "This method failed its comparison with measurements on such contacts. Against published electron barriers of 13 contacts on GaN and AlN, it was 1.16 eV off (root mean square), though studies of n-type and p-type layers differ by more than that among themselves. Within one study, the difference between two contacts was 1.00 eV off, which is worse than the 0.42 eV of predicting none. AlGaN₂, BN, most compounds and interface energies are unchecked. That comparison came before the search was made to favour stoichiometric faces, and a rerun of most of its cases was still worse than predicting none. The calculated gaps of GaN and AlN are 3.15 and 5.61 eV, against a measured 3.43 (Liu et al., MRS Proceedings) and 6.02 (Physical Review B 82, 075208, 2010). So these values are this method's, and aren't known to be a real contact's.", "properties": {}}, "notes": ["with one cell, the barrier is that of the arrangement found, and another search could give a different one", "on this polar face the barrier is rough, as the potential's slope in the semiconductor's middle is followed in a straight line to the face", "every interface is clean and at 0 K; the search lets the outer 3 to 4 Å of each crystal mix, which for a reactive metal can take up most or all of the contact, as that may be only 11 Å thick", "the search is short and can miss the lowest arrangement, and the barriers have no image lowering or band bending", "the k-mesh is shifted to leave out the zone's centre, so states at a band's very edge aren't sampled; a negative barrier means that the Fermi level lies in the band, and its size is rough", "VASP supplied the band edges' small steps from the k-mesh to the true extrema, and the spin–orbit shift", "in choosing the cells, any more or less N than a stoichiometric face has was priced at whichever end of the semiconductor's range of chemical potentials favours it least", "the search could add or remove outer atoms, so the element that meets the contact needn't be the one that usually ends this face"], "electron_barrier_eV": 2.94, "hole_barrier_eV": 2.67, "hse06_band_gap_eV": 5.61, "interface_energy_J_per_m2": 1.75, "interface_energy_with_no_reservoir_J_per_m2": 2.03, "values_are": "means over the cells", "cells_without_a_result": 0, "barrier_standard_error_eV": 0.27, "barrier_standard_error_is": "from the 0.27 eV by which such a contact's cells usually scatter", "chemical_potentials_against_the_elements_eV": {"Al": -0.29, "N": -2.97, "Hf": -0.88}, "cells": [{"contact_face": "(001)", "contact_strains_percent": [-0.6, -4.3], "area_angstrom2": 75.2, "formula": "Al150Hf20N81", "electron_barrier_eV": 2.94, "hole_barrier_eV": 2.67, "interface_energy_J_per_m2": 1.75, "rough_electron_barrier_at_the_opposite_face_eV": 1.82, "k_mesh": [6, 2, 1], "largest_force_eV_per_angstrom": 0.021, "relaxation_settled": true, "thickest_mixed_layer_angstrom": 0.0, "contact_atoms": 89, "contact_atoms_over_3.6_angstrom_from_the_semiconductors": 70, "structure_from_the_learned_potential": {"lattice_angstrom": [[0.0, 5.38, 0.0], [-13.977, -2.69, 0.0], [-6.065, 1.403, 42.478]], "species": ["Al", "Al", "Al", "Al", "Al", "Hf", "Hf", "Hf", "Hf", "Hf", "Al", "Al", "Al", "Al", "Al", "Al", "Al", "Al", "Al", "N", "N", "N", "N", "N", "N", "N", "N", "N", "Al", "Al", "Al", "Al", "Al", "Al", "Al", "Al", "Al", "N", "N", "N", "N", "N", "N", "N", "N", "N", "Al", "Al", "Al", "Al", "Al", "Al", "Al", "Al", "Al", "N", "N", "N", "N", "N", "N", "N", "N", "N", "Al", "Al", "Al", "Al", "Al", "Al", "Al", "Al", "Al", "N", "N", "N", "N", "N", "N", "N", "N", "N", "Al", "Al", "Al", "Al", "Al", "Al", "Al", "Al", "Al", "N", "N", "N", "N", "N", "N", "N", "N", "N", "Al", "Al", "Al", "Al", "Al", "Al", "Al", "Al", "Al", "N", "N", "N", "N", "N", "N", "N", "N", "N", "Al", "Al", "Al", "Al", "Al", "Al", "Al", "Al", "Al", "N", "N", "N", "N", "N", "N", "N", "N", "N", "Al", "Al", "Al", "Al", "Al", "Al", "Al", "Al", "Al", "N", "N", "N", "N", "N", "N", "N", "N", "N", "Al", "Al", "Al", "Al", "Al", "Al", "Al", "Al", "Al", "N", "N", "N", "N", "N", "N", "N", "N", "N", "Al", "Al", "Al", "Al", "Al", "Al", "Al", "Al", "Al", "Al", "Al", "Al", "Al", "Al", "Al", "Al", "Al", "Al", "Al", "Hf", "Hf", "Al", "Al", "Hf", "Hf", "Al", "Al", "Al", "Hf", "Al", "Al", "Al", "Al", "Al", "Al", "Al", "Al", "Al", "Al", "Al", "Al", "Al", "Al", "Al", "Hf", "Hf", "Hf", "Hf", "Hf", "Al", "Al", "Al", "Al", "Al", "Al", "Al", "Al", "Al", "Al", "Hf", "Hf", "Hf", "Hf", "Hf", "Al", "Al", "Al", "Al", "Al", "Al", "Al", "Al", "Al", "Al", "Al", "Al", "Al", "Al", "Al"], "cartesian_positions_angstrom": [[-12.615, 1.301, -14.42], [-9.792, -1.331, -14.378], [-1.365, 1.424, -14.414], [-4.191, 4.069, -14.386], [-6.989, 1.368, -14.349], [-1.406, 4.125, -14.371], [-12.578, -1.402, -14.361], [-9.818, 1.364, -14.28], [-4.156, 1.375, -14.279], [-6.989, -1.322, -14.252], [-13.977, 2.668, -12.269], [-2.96, -0.025, -12.218], [-11.033, 2.76, -12.215], [-8.09, 2.642, -12.176], [-5.894, 0.102, -12.17], [-8.881, -0.039, -12.156], [-5.112, 2.791, -12.159], [-1.975, 2.706, -12.173], [-11.997, 0.038, -12.17], [-13.976, -2.693, -10.346], [-1.602, 2.675, -10.312], [-12.372, 0.016, -10.304], [-3.1, -0.009, -10.285], [-10.876, 2.698, -10.281], [-9.256, -0.017, -10.265], [-7.799, 2.674, -10.26], [-4.721, 2.705, -10.264], [-6.177, 0.011, -10.253], [-13.973, -0.89, -9.737], [-1.548, 4.481, -9.684], [-3.153, 1.784, -9.664], [-12.426, 1.804, -9.674], [-9.337, 1.779, -9.646], [-10.829, -0.902, -9.651], [-7.723, -0.916, -9.636], [-4.644, -0.897, -9.635], [-6.248, 1.786, -9.626], [-13.975, -0.893, -7.842], [-1.547, 4.484, -7.808], [-3.116, 1.791, -7.792], [-12.428, 1.798, -7.8], [-10.863, -0.896, -7.782], [-9.327, 1.786, -7.774], [-7.751, -0.904, -7.766], [-4.652, 4.481, -7.766], [-6.221, 1.791, -7.759], [-1.551, 2.689, -7.189], [-12.428, 0.001, -7.184], [-0.001, 0.008, -7.183], [-3.098, -0.001, -7.164], [-10.876, 2.689, -7.161], [-9.311, -0.005, -7.155], [-4.662, 2.688, -7.152], [-7.773, 2.685, -7.146], [-6.205, -0.003, -7.144], [-12.428, -0.001, -5.295], [-9.318, -0.002, -5.275], [-10.875, 2.688, -5.28], [-6.21, -0.002, -5.267], [-7.769, 2.687, -5.269], [-3.1, -0.001, -5.282], [-4.657, 2.688, -5.273], [-0.001, 0.004, -5.296], [-1.55, 2.688, -5.299], [-0.001, 1.794, -4.674], [-10.875, -0.897, -4.672], [-12.428, 1.792, -4.675], [-7.765, -0.898, -4.665], [-9.322, 1.792, -4.667], [-4.655, 4.483, -4.668], [-6.212, 1.793, -4.666], [-1.549, 4.481, -4.675], [-3.102, 1.793, -4.672], [0.0, 1.793, -2.781], [-10.871, -0.897, -2.781], [-12.424, 1.793, -2.781], [-7.765, -0.897, -2.781], [-9.318, 1.793, -2.781], [-4.659, 4.483, -2.781], [-6.212, 1.793, -2.781], [-1.553, 4.483, -2.781], [-3.106, 1.793, -2.781], [-12.424, 0.0, -2.193], [-9.318, 0.0, -2.193], [-10.871, 2.69, -2.193], [-6.212, 0.0, -2.193], [-7.765, 2.69, -2.193], [-3.106, 0.0, -2.193], [-4.659, 2.69, -2.193], [0.0, 0.0, -2.193], [-1.553, 2.69, -2.193], [-12.424, 0.0, -0.294], [-9.318, 0.0, -0.294], [-10.871, 2.69, -0.294], [-6.212, 0.0, -0.294], [-7.765, 2.69, -0.294], [-3.106, 0.0, -0.294], [-4.659, 2.69, -0.294], [0.0, 0.0, -0.294], [-1.553, 2.69, -0.294], [0.0, 1.793, 0.294], [-10.871, -0.897, 0.294], [-12.424, 1.793, 0.294], [-7.765, -0.897, 0.294], [-9.318, 1.793, 0.294], [-4.659, 4.483, 0.294], [-6.212, 1.793, 0.294], [-1.553, 4.483, 0.294], [-3.106, 1.793, 0.294], [0.0, 1.793, 2.193], [-10.871, -0.897, 2.193], [-12.424, 1.793, 2.193], [-7.765, -0.897, 2.193], [-9.318, 1.793, 2.193], [-4.659, 4.483, 2.193], [-6.212, 1.793, 2.193], [-1.553, 4.483, 2.193], [-3.106, 1.793, 2.193], [-12.424, 0.0, 2.781], [-9.318, 0.0, 2.781], [-10.871, 2.69, 2.781], [-6.212, 0.0, 2.781], [-7.765, 2.69, 2.781], [-3.106, 0.0, 2.781], [-4.659, 2.69, 2.781], [0.0, 0.0, 2.781], [-1.553, 2.69, 2.781], [-12.423, 0.001, 4.688], [-9.319, -0.001, 4.688], [-10.871, 2.691, 4.688], [-6.211, -0.0, 4.687], [-7.765, 2.689, 4.689], [-3.107, -0.0, 4.686], [-4.659, 2.69, 4.687], [0.002, -0.001, 4.688], [-1.553, 2.689, 4.689], [0.002, 1.793, 5.264], [-10.872, -0.896, 5.268], [-12.422, 1.793, 5.267], [-7.765, -0.896, 5.263], [-9.32, 1.793, 5.264], [-4.659, 4.483, 5.266], [-6.211, 1.792, 5.263], [-1.553, 4.484, 5.262], [-3.107, 1.792, 5.263], [-1.552, 4.485, 7.173], [-7.764, -0.894, 7.174], [-9.319, 1.794, 7.175], [-6.208, 1.791, 7.174], [-3.109, 1.791, 7.175], [-13.974, -0.895, 7.175], [-4.658, -0.894, 7.179], [-12.42, 1.793, 7.182], [-10.873, -0.897, 7.183], [-7.763, 2.689, 7.734], [-1.555, 2.69, 7.733], [-13.975, 2.69, 7.744], [-9.318, 0.001, 7.744], [-4.659, 2.692, 7.744], [-6.213, -0.001, 7.748], [-3.103, -0.0, 7.748], [-12.425, 0.001, 7.754], [-10.868, 2.691, 7.754], [-7.758, 2.682, 9.631], [-1.562, 2.683, 9.631], [-13.973, 2.686, 9.65], [-9.321, -0.004, 9.653], [-4.66, 2.692, 9.658], [-6.218, -0.004, 9.666], [-3.098, -0.004, 9.666], [-10.86, 2.69, 9.675], [-12.436, 0.0, 9.676], [-3.106, 1.799, 10.248], [-6.215, 1.799, 10.249], [-0.02, 1.787, 10.253], [-9.301, 1.787, 10.255], [-1.544, 4.457, 10.262], [-7.772, -0.924, 10.261], [-10.868, -0.891, 10.27], [-12.427, 1.799, 10.272], [-4.658, -0.897, 10.28], [-6.053, 4.099, 12.882], [-3.292, 4.104, 12.886], [-0.463, 4.105, 12.904], [-8.882, -1.273, 12.906], [-11.651, -1.264, 12.949], [-11.664, 1.429, 12.952], [-8.873, 1.428, 12.968], [-0.464, 1.429, 12.969], [-3.27, 1.437, 12.974], [-6.064, 1.437, 12.976], [-1.876, 0.081, 15.077], [-7.461, 0.081, 15.076], [-7.464, 2.769, 15.029], [-1.873, 2.77, 15.03], [-10.261, 2.771, 15.101], [-13.051, 0.083, 15.101], [-4.669, 0.08, 15.045], [-13.055, 2.77, 15.053], [-10.26, 0.08, 15.054], [-4.668, 2.772, 15.103], [-11.654, 1.415, 17.311], [-8.863, -1.262, 17.303], [-3.268, 4.109, 17.304], [-0.481, 1.43, 17.303], [-6.067, 1.421, 17.301], [-11.661, -1.274, 17.313], [-8.857, 1.429, 17.303], [-3.27, 1.42, 17.303], [-0.473, 4.119, 17.305], [-6.067, 4.111, 17.304], [-13.056, 0.079, 19.465], [-10.262, 2.77, 19.461], [-4.668, 2.767, 19.454], [-1.873, 0.08, 19.456], [-7.466, 0.081, 19.449], [-10.261, 0.081, 19.574], [-7.466, 2.772, 19.57], [-1.87, 2.77, 19.572], [-13.056, 2.77, 19.575], [-4.667, 0.078, 19.57], [-0.474, 1.422, 21.636], [-11.662, 1.426, 21.636], [-6.067, 1.423, 21.618], [-3.264, 4.11, 21.624], [-8.87, -1.263, 21.624], [-0.472, 4.113, 21.636], [-11.664, -1.264, 21.636], [-6.067, 4.114, 21.618], [-3.266, 1.422, 21.625], [-8.868, 1.427, 21.625], [-1.866, 2.764, 23.697], [-13.054, 2.769, 23.714], [-7.466, 2.777, 23.67], [-4.663, 0.069, 23.672], [-10.264, 0.084, 23.696], [-13.054, 0.079, 23.794], [-10.262, 2.773, 23.78], [-4.666, 2.759, 23.759], [-1.87, 0.074, 23.78], [-7.466, 0.086, 23.759], [-0.474, 4.128, 25.973], [-11.66, -1.28, 25.972], [-6.067, 4.11, 25.914], [-3.271, 1.388, 25.93], [-8.862, 1.457, 25.928], [-0.479, 1.435, 25.974], [-11.653, 1.414, 25.972], [-6.065, 1.421, 25.897], [-3.268, 4.077, 25.941], [-8.864, -1.233, 25.937]]}, "structure_relaxed_in_r2scan": {"lattice_angstrom": [[0.0, 5.38, 0.0], [-13.977, -2.69, 0.0], [-6.072, 1.396, 42.422]], "species": ["Al", "Al", "Al", "Al", "Al", "Hf", "Hf", "Hf", "Hf", "Hf", "Al", "Al", "Al", "Al", "Al", "Al", "Al", "Al", "Al", "N", "N", "N", "N", "N", "N", "N", "N", "N", "Al", "Al", "Al", "Al", "Al", "Al", "Al", "Al", "Al", "N", "N", "N", "N", "N", "N", "N", "N", "N", "Al", "Al", "Al", "Al", "Al", "Al", "Al", "Al", "Al", "N", "N", "N", "N", "N", "N", "N", "N", "N", "Al", "Al", "Al", "Al", "Al", "Al", "Al", "Al", "Al", "N", "N", "N", "N", "N", "N", "N", "N", "N", "Al", "Al", "Al", "Al", "Al", "Al", "Al", "Al", "Al", "N", "N", "N", "N", "N", "N", "N", "N", "N", "Al", "Al", "Al", "Al", "Al", "Al", "Al", "Al", "Al", "N", "N", "N", "N", "N", "N", "N", "N", "N", "Al", "Al", "Al", "Al", "Al", "Al", "Al", "Al", "Al", "N", "N", "N", "N", "N", "N", "N", "N", "N", "Al", "Al", "Al", "Al", "Al", "Al", "Al", "Al", "Al", "N", "N", "N", "N", "N", "N", "N", "N", "N", "Al", "Al", "Al", "Al", "Al", "Al", "Al", "Al", "Al", "N", "N", "N", "N", "N", "N", "N", "N", "N", "Al", "Al", "Al", "Al", "Al", "Al", "Al", "Al", "Al", "Al", "Al", "Al", "Al", "Al", "Al", "Al", "Al", "Al", "Al", "Hf", "Hf", "Al", "Al", "Hf", "Hf", "Al", "Al", "Al", "Hf", "Al", "Al", "Al", "Al", "Al", "Al", "Al", "Al", "Al", "Al", "Al", "Al", "Al", "Al", "Al", "Hf", "Hf", "Hf", "Hf", "Hf", "Al", "Al", "Al", "Al", "Al", "Al", "Al", "Al", "Al", "Al", "Hf", "Hf", "Hf", "Hf", "Hf", "Al", "Al", "Al", "Al", "Al", "Al", "Al", "Al", "Al", "Al", "Al", "Al", "Al", "Al", "Al"], "cartesian_positions_angstrom": [[-12.604, 1.297, -14.378], [-9.795, -1.304, -14.302], [-1.354, 1.456, -14.376], [-4.183, 4.073, -14.298], [-6.975, 1.383, -14.27], [-1.396, 4.163, -14.326], [-12.576, -1.407, -14.319], [-9.81, 1.395, -14.236], [-4.133, 1.378, -14.225], [-6.994, -1.305, -14.209], [-13.952, 2.66, -12.224], [-2.953, -0.002, -12.172], [-11.045, 2.731, -12.172], [-8.068, 2.681, -12.144], [-5.887, 0.073, -12.139], [-8.902, -0.006, -12.134], [-5.079, 2.77, -12.124], [-1.988, 2.728, -12.167], [-12.032, 0.031, -12.148], [-13.976, -2.696, -10.3], [-1.603, 2.669, -10.292], [-12.375, 0.019, -10.268], [-3.093, -0.012, -10.247], [-10.883, 2.702, -10.244], [-9.257, -0.018, -10.24], [-7.804, 2.674, -10.23], [-4.725, 2.707, -10.226], [-6.17, 0.016, -10.223], [-13.975, -0.89, -9.738], [-1.546, 4.474, -9.686], [-3.153, 1.781, -9.67], [-12.426, 1.807, -9.669], [-9.341, 1.779, -9.654], [-10.831, -0.899, -9.652], [-7.72, -0.914, -9.646], [-4.642, -0.894, -9.635], [-6.249, 1.789, -9.626], [-13.977, -0.892, -7.818], [-1.547, 4.48, -7.785], [-3.116, 1.792, -7.772], [-12.429, 1.798, -7.774], [-10.863, -0.894, -7.762], [-9.329, 1.788, -7.756], [-7.751, -0.902, -7.75], [-4.65, 4.483, -7.744], [-6.224, 1.791, -7.738], [-1.552, 2.688, -7.191], [-12.428, 0.001, -7.187], [-0.002, 0.008, -7.188], [-3.097, -0.001, -7.171], [-10.877, 2.69, -7.168], [-9.31, -0.003, -7.162], [-4.663, 2.688, -7.16], [-7.775, 2.686, -7.156], [-6.205, -0.003, -7.152], [-12.427, -0.0, -5.285], [-9.317, -0.002, -5.269], [-10.875, 2.69, -5.273], [-6.21, -0.002, -5.262], [-7.769, 2.688, -5.264], [-3.1, 0.0, -5.274], [-4.658, 2.688, -5.267], [-0.001, 0.005, -5.286], [-1.551, 2.689, -5.287], [-0.001, 1.794, -4.68], [-10.874, -0.896, -4.679], [-12.428, 1.793, -4.682], [-7.765, -0.898, -4.673], [-9.322, 1.792, -4.674], [-4.655, 4.482, -4.676], [-6.213, 1.793, -4.674], [-1.55, 4.482, -4.682], [-3.103, 1.793, -4.679], [0.0, 1.793, -2.781], [-10.871, -0.897, -2.781], [-12.424, 1.793, -2.781], [-7.765, -0.897, -2.781], [-9.318, 1.793, -2.781], [-4.659, 4.483, -2.781], [-6.212, 1.793, -2.781], [-1.553, 4.483, -2.781], [-3.106, 1.793, -2.781], [-12.424, 0.0, -2.193], [-9.318, 0.0, -2.193], [-10.871, 2.69, -2.193], [-6.212, 0.0, -2.193], [-7.765, 2.69, -2.193], [-3.106, 0.0, -2.193], [-4.659, 2.69, -2.193], [0.0, 0.0, -2.193], [-1.553, 2.69, -2.193], [-12.424, 0.0, -0.294], [-9.318, 0.0, -0.294], [-10.871, 2.69, -0.294], [-6.212, 0.0, -0.294], [-7.765, 2.69, -0.294], [-3.106, 0.0, -0.294], [-4.659, 2.69, -0.294], [0.0, 0.0, -0.294], [-1.553, 2.69, -0.294], [0.0, 1.793, 0.294], [-10.871, -0.897, 0.294], [-12.424, 1.793, 0.294], [-7.765, -0.897, 0.294], [-9.318, 1.793, 0.294], [-4.659, 4.483, 0.294], [-6.212, 1.793, 0.294], [-1.553, 4.483, 0.294], [-3.106, 1.793, 0.294], [0.0, 1.793, 2.193], [-10.871, -0.897, 2.193], [-12.424, 1.793, 2.193], [-7.765, -0.897, 2.193], [-9.318, 1.793, 2.193], [-4.659, 4.483, 2.193], [-6.212, 1.793, 2.193], [-1.553, 4.483, 2.193], [-3.106, 1.793, 2.193], [-12.424, 0.0, 2.781], [-9.318, 0.0, 2.781], [-10.871, 2.69, 2.781], [-6.212, 0.0, 2.781], [-7.765, 2.69, 2.781], [-3.106, 0.0, 2.781], [-4.659, 2.69, 2.781], [0.0, 0.0, 2.781], [-1.553, 2.69, 2.781], [-12.423, -0.001, 4.676], [-9.318, -0.003, 4.678], [-10.871, 2.689, 4.676], [-6.21, -0.003, 4.677], [-7.764, 2.688, 4.678], [-3.107, -0.003, 4.677], [-4.659, 2.689, 4.679], [0.001, -0.003, 4.678], [-1.554, 2.688, 4.678], [0.001, 1.792, 5.271], [-10.873, -0.899, 5.275], [-12.421, 1.79, 5.275], [-7.764, -0.897, 5.274], [-9.319, 1.792, 5.271], [-4.659, 4.482, 5.28], [-6.21, 1.789, 5.273], [-1.554, 4.482, 5.274], [-3.107, 1.789, 5.274], [-1.553, 4.482, 7.171], [-7.765, -0.898, 7.171], [-9.318, 1.79, 7.165], [-6.208, 1.784, 7.168], [-3.11, 1.783, 7.169], [-13.976, -0.899, 7.165], [-4.659, -0.897, 7.183], [-12.417, 1.788, 7.172], [-10.877, -0.902, 7.173], [-7.762, 2.683, 7.754], [-1.556, 2.683, 7.755], [-13.971, 2.687, 7.759], [-9.323, -0.003, 7.76], [-4.659, 2.684, 7.766], [-6.216, -0.004, 7.779], [-3.102, -0.005, 7.782], [-12.429, -0.004, 7.775], [-10.865, 2.685, 7.774], [-7.753, 2.676, 9.638], [-1.565, 2.675, 9.639], [-13.961, 2.686, 9.65], [-9.332, -0.007, 9.654], [-4.659, 2.682, 9.659], [-6.224, -0.008, 9.697], [-3.094, -0.012, 9.7], [-10.854, 2.683, 9.68], [-12.44, -0.005, 9.682], [-3.106, 1.802, 10.293], [-6.212, 1.805, 10.291], [-0.025, 1.784, 10.291], [-9.292, 1.783, 10.291], [-1.52, 4.448, 10.279], [-7.792, -0.932, 10.277], [-10.876, -0.9, 10.292], [-12.419, 1.793, 10.29], [-4.661, -0.918, 10.298], [-6.034, 4.093, 12.88], [-3.307, 4.097, 12.894], [-0.486, 4.112, 12.853], [-8.857, -1.272, 12.857], [-11.632, -1.255, 12.941], [-11.681, 1.436, 12.95], [-8.882, 1.44, 12.924], [-0.459, 1.442, 12.928], [-3.282, 1.448, 12.965], [-6.054, 1.444, 12.968], [-1.881, 0.092, 15.077], [-7.456, 0.088, 15.075], [-7.468, 2.776, 15.009], [-1.872, 2.779, 15.014], [-10.263, 2.791, 15.106], [-13.053, 0.102, 15.105], [-4.669, 0.094, 15.059], [-13.062, 2.791, 15.034], [-10.254, 0.1, 15.034], [-4.671, 2.784, 15.132], [-11.654, 1.432, 17.3], [-8.865, -1.247, 17.295], [-3.268, 4.123, 17.3], [-0.478, 1.446, 17.297], [-6.069, 1.435, 17.301], [-11.663, -1.258, 17.303], [-8.859, 1.446, 17.296], [-3.268, 1.434, 17.304], [-0.474, 4.133, 17.301], [-6.072, 4.123, 17.303], [-13.054, 0.09, 19.429], [-10.261, 2.782, 19.425], [-4.669, 2.777, 19.426], [-1.873, 0.092, 19.428], [-7.464, 0.093, 19.428], [-10.26, 0.092, 19.566], [-7.468, 2.783, 19.561], [-1.87, 2.781, 19.568], [-13.057, 2.781, 19.57], [-4.666, 0.088, 19.562], [-0.475, 1.432, 21.624], [-11.658, 1.438, 21.622], [-6.067, 1.434, 21.607], [-3.267, 4.124, 21.614], [-8.865, -1.254, 21.615], [-0.472, 4.123, 21.625], [-11.661, -1.252, 21.623], [-6.068, 4.125, 21.608], [-3.27, 1.434, 21.612], [-8.862, 1.435, 21.613], [-1.873, 2.776, 23.683], [-13.052, 2.78, 23.7], [-7.466, 2.783, 23.667], [-4.665, 0.084, 23.666], [-10.264, 0.093, 23.683], [-13.055, 0.09, 23.792], [-10.26, 2.782, 23.786], [-4.667, 2.774, 23.761], [-1.87, 0.086, 23.784], [-7.466, 0.094, 23.76], [-0.483, 4.146, 25.954], [-11.648, -1.275, 25.956], [-6.066, 4.121, 25.906], [-3.264, 1.404, 25.908], [-8.868, 1.463, 25.91], [-0.471, 1.455, 25.954], [-11.661, 1.415, 25.956], [-6.069, 1.431, 25.884], [-3.275, 4.086, 25.926], [-8.857, -1.22, 25.925]]}}], "notes_on_the_results": {"notes": ["the search could add or remove atoms at the chemical potentials given, as if from a reservoir, and the interface energy includes what that gained; had the two crystals been their only source, with pure elements left over, the same cells would give 2.03 J/m², or less if those elements reacted in turn"]}, "run_times": ["structure search with the learned potential PET-MAD, 2 runs (221 to 251 atoms): 1,218 to 1,545 s each on 16 vCPUs (AMD EPYC).", "r²SCAN relaxation in our DFT code (251 atoms): 649 s on 16 vCPUs (AMD EPYC).", "r²SCAN single point in our DFT code (251 atoms): 1,018 s on 16 vCPUs (AMD EPYC)."]}